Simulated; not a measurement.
{"formula": "LaAs3S6", "space_group": "P2_1/m", "property": "band gap under pressure", "method": {"name": "r²SCAN+rVV10, from cells of slightly less and more volume with the shape and atoms relaxed, at 0 K", "program": "dft", "known_error": "In our tests of r²SCAN on nine mostly stiff crystals without moments, the gap's dE/d ln V was on average 1.0 eV from the measured one and its dE/dP 7 meV per GPa, though a soft crystal's error per GPa can be many times that."}, "notes": ["Its molecules, chains or layers are only weakly bound to one another, so the modulus, and any slope per GPa, is rough."], "caution": "Some of these results are doubtful; see the notes after them.", "values": {"gap_slope_with_pressure_meV_per_GPa": 56.2, "gap_slope_with_log_volume_eV": -1.31, "least_direct_gap_slope_with_log_volume_eV": -1.92, "hydrostatic_bulk_modulus_GPa": 23.4}, "structure": {"cell": {"a": 11.484, "b": 3.702, "c": 11.493, "beta": 107.48}, "sites": [["La", "2e", 0.1899, 0.25, 0.037], ["As", "2e", 0.3384, 0.25, 0.4563], ["As", "2e", 0.6128, 0.25, 0.1423], ["As", "2e", 0.9381, 0.25, 0.6994], ["S", "2e", 0.1354, 0.25, 0.4564], ["S", "2e", 0.2494, 0.25, 0.7958], ["S", "2e", 0.597, 0.25, 0.4084], ["S", "2e", 0.6069, 0.25, 0.9422], ["S", "2e", 0.764, 0.25, 0.751], ["S", "2e", 0.9744, 0.25, 0.1248]], "relaxed_in": "r²SCAN+rVV10", "starting_structure": "a calculated one from the Open Quantum Materials Database"}, "ground_state": {"method": "r²SCAN+rVV10", "program": "dft", "energy_above_hull_meV_per_atom": 79, "band_gap_eV": 0.91, "magnetic_order": "none"}, "notes_on_the_results": {"notes": ["With 2% less and more volume (steps of 0.02 in ln V), and the shape and atoms relaxed, the pressure changes by +0.51 and −0.42 GPa, which is a bulk modulus of 23.4 GPa. Each 1% of volume changes a by 0.33%, b by 0.07% and c by 0.51%, and the angles too.", "The r²SCAN+rVV10 gap changes by +27 meV when squeezed and by −26 meV when stretched, so dE/d ln V is −1.31 eV and dE/dP is 56.2 meV per GPa.", "The least direct gap changes by +38 meV when squeezed and by −39 meV when stretched, so its dE/d ln V is −1.92 eV and its dE/dP is 82.1 meV per GPa.", "Its elastic constants didn't settle whether the structure is mechanically stable, and these results are for it with its symmetry kept.", "The remaining notes are on the crystal's structure and ground state.", "At its size, the gap in r²SCAN+rVV10 is typically 20 to 40% too narrow, by our tests, and can be under half the real one."]}, "run_times": {"this_property": ["r²SCAN+rVV10 relaxation in a fixed cell, 9 runs (20 atoms, 90 k-points): from 17 s (1 step) to 47 s (3 steps) on 16 vCPUs, summing to 5.1 min.", "r²SCAN+rVV10 single point with band energies, 3 runs (20 atoms, 56 k-points, bands at 36 k-points): 11 to 15 s each on 16 vCPUs, summing to 39 s.", "Together these used 93 vCPU-minutes."]}}